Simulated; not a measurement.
{"title": "A matched pair for the selective deposition of Mo: MoCp₂H₂, with Hacac as the inhibitor, on Mo(110) and on SiO₂", "precursor": "MoCp₂H₂ [bis(cyclopentadienyl)dihydridomolybdenum]", "inhibitor": "Hacac [acetylacetone (enol)]", "co-reactant": "H₂ [hydrogen]", "series": ["Selective deposition: each precursor, after Hacac [acetylacetone (enol)], on two surfaces. The first is bare Mo(110), and the second is amorphous SiO₂ with 4.1 OH per nm²", "Selective deposition: MoCp₂H₂ [bis(cyclopentadienyl)dihydridomolybdenum], after each inhibitor, on two surfaces. The first is bare Mo(110), and the second is amorphous SiO₂ with 4.1 OH per nm²"], "method": "Plane-wave PAW DFT, on periodic slabs. Learned potentials quenched any glass and proposed the poses and paths, and r²SCAN+rVV10 refined the lowest, so it gives the structures, bond lengths and charges. The other functionals' energies are single points on those structures, with hybrids only where the slab has a gap. A lower pose or path may exist, and only a few sorts of first reaction were searched. On a layer those were up to three sorts at what is left of the surface, and one attack on the inhibitor.", "known_errors": "Such calculations failed our test of whether they predict a measured selectivity. A kinetic rule, which we fixed beforehand, turned their energies into a call of growth on one surface, on the other, or with no selectivity. It was right for 22 of 50 published cases (44%), where always saying “no selectivity” is right for 25. Of the 25 selective cases it got 6 and had 3 backwards, and it called 9 of the other 25 selective. Where all the functionals agreed it was right for 19 of 38. On 24 further cases it got 11, as does that same guess. This tests the slabs, the energies and that rule together, and says nothing of any one energy's accuracy. The simpler comparisons of rates that are given here weren't tested themselves, and neither they nor the methods' agreement should be read as a forecast of whether or where a film grows. Each surface is one small, ideal patch, which is taken to stay as it is. A rate is that of the most reactive site that was found, however scarce, so a face with few such sites can seem as reactive as one with many. Steps, grain boundaries, dirt, later reactions, the precursor's decomposition in the gas and the growth of nuclei are left out, so a ratio of first steps' rates isn't a film's selectivity. This method's transition states missed our check against measurements: r²SCAN+rVV10 put 18 of 19, mostly of small molecules on silicon and metals, lower against the gas than experiments do, and was off by 0.38 eV on average (76% of their mean size, or 3.7 decades in a rate at 250 °C), and rev-vdW-DF2 by 0.30 eV (59%). A second check judged r²SCAN+rVV10's mean errors by pass marks that we fixed beforehand. Its measurements are mostly of small molecules, and its desorptions mostly of weakly bound ones, near 200 K. The 55 free-energy barriers to desorption from metals were 22% off, mostly too high, which passes, but is no better than guessing one value for all (rev-vdW-DF2 was 30% off, mostly too low, and misses). Without Au and Ag r²SCAN+rVV10's error is 32%, which would miss. The 31 on bare oxides and graphite were 18% off, which passes (rev-vdW-DF2 was 29% off, and misses). The 20 prefactors of desorption were 1.5 decades off, mostly too high, which only just passes, but is no better than guessing one value for all. The 16 free-energy barriers to a first reaction on metals were 26% off, mostly too low, which misses (rev-vdW-DF2 was 26% off, mostly too low, and misses). The 14 free-energy barriers to a layer's decomposition on metals were 51% off, mostly too high, which misses, and is no better than guessing one value for all (rev-vdW-DF2 was 50% off, and misses). The worst was four times too high, in a perfect layer that left its fragments no free site, and 3 more layers gave no value. The 10 chances that a precursor reacts at a collision were 4.2 decades off, too high in 8, which misses, and is no better than guessing one value for all (rev-vdW-DF2 was 4.0 decades off, too high in 8, and misses). About half of those references are our estimates from the dose that saturates a face, whereas the calculation is for its best site. The 12 chances that H₂ or CH₄ reacts at a collision with a metal were 1.6 decades off, too high in 12, which passes (rev-vdW-DF2 was 1.0 decades off, too high in 10, and passes). The 43 full layers' densities were 27% off, which misses. On metals the outcome was right for 42 of 43 molecules that react on heating, and 18 of 27 that leave whole, which misses. Another 5 of its slowest cases hadn't ended. No rate was checked for a precursor of Mo, Ru or Hf, on a native oxide, or for any precursor on a layer. The SiO₂ slab isn't in its lowest form. The values here count from the slab as it was prepared, unless they say otherwise.", "definitions": "Energies are electronic ones, in eV, with no zero-point term. A binding energy, a top and a reaction energy count from the surface and the molecule apart, and are negative where they lie lower. A reaction's top is its highest saddle, or what stands in for one, and its products may lie higher still. Its barrier is that top above the whole molecule's bound state, as it's given. No barrier was searched between that state and the gas or a path's start, so the desorption barrier is taken as the binding's size. A reaction's values are those of the site where its path was followed, and its product may lie lower at another. A table of the fastest reaction's rates takes each method's own fastest at each temperature. But on a layer each reaction's way in from the gas was followed too, and gives the top where it's the harder step. A layer's loss counts from the intact layer, with any co-reactant apart. It's that of one of the better-held molecules, so a weaker one may go sooner, and the last ones later. A method that has no value for it is given r²SCAN+rVV10's in the fates. Those and the uptakes are a freshly dosed layer's, before any co-reactant. A star marks what is bound to the surface, and ·H a molecule or ligand that has taken up a hydrogen.", "rates": {"about": "Rates are by transition-state theory, from each named method's energies on r²SCAN+rVV10's structures, with a value for each temperature. The spread is the range of the methods' logarithms. rev-vdW-DF2 and optB88-vdW are close kin, so their agreement shows little. Gases are ideal, with their translation, rigid rotation, symmetry number and spin. Calculated vibrations are r²SCAN+rVV10's harmonic ones, of the whole molecule and of the surface's light atoms that it engages. A small imaginary one counts as real, and any under 50 cm⁻¹ is raised to that. Estimated vibrations come from a rule of ours, which turns a gas's rigid motions into soft vibrations and is fitted to calculated ones, so their prefactors are only typical ones. On 919 calculated states, most of them outside that fit, it misses the free energy's thermal part by 12% on average (about 13-fold in a rate at 280 °C), and by far more with bulky ligands, so it's shifted to match a like calculated state where there is one. For a bulky precursor that is bonded or reacting on an insulator's layer, that shift instead comes from fits of ours to how tightly its structure is held, made on about 4,000 calculated states. With each face left out in turn, they miss those states' thermal part by 5% on average (about threefold in a rate at 250 °C). They're less sure in the most crowded states, and at a top that is no saddle. On a conductor's layer the same fits are used, and are less sure, since they were made on insulators. They're corrected there by half of their mean miss on the clean face, for that precursor or else for others. Every site is taken to cover 0.2 nm², to match the calculated one, to ignore its neighbours and to trap each molecule that strikes it while it's empty. Desorption follows from that by detailed balance. “At once” marks a constant over kT/h, about 10¹³ s⁻¹, where this theory fails and no spread is given. A reaction's rate is how fast an unreacted site is converted for good, if that were its only reaction. A product can fall back until its by-product leaves, or until a further step uses it up, which is assumed to take a second. Only the time that a site spends unreacted is counted, so a rate can exceed that step's. A layer's group that leaves as a molecule counts as lost only once it's in the gas. An H atom that splits off an arriving molecule on a metal is assumed not to return. The rate includes the wait for a molecule, so it can't exceed the collisions, and methods that all reach that limit may still differ on the barrier. Tunnelling, other conformers and a weakly bound molecule's free gliding are left out, so the spread isn't the whole error. These are single steps on an ideal face, and not rates of growth.", "celsius": [150, 250, 350], "pressures_Pa": {"precursor": 10, "inhibitor": 100, "co-reactant": 100}}, "surfaces": {"Mo(110)": {"is": "bare Mo(110)", "work_function_eV": {"r²SCAN+rVV10": 4.74}}, "SiO₂": {"is": "amorphous SiO₂ with 4.1 OH per nm²", "note": "This is one patch of 1.5 nm² of one glass, whose sites differ from each other and from other patches'. It has strained small rings, and hollows about 5 Å deep.", "slab's_band_edges_from_the_vacuum_eV": {"r²SCAN+rVV10": {"highest_filled": -8.15, "lowest_empty": -1.93}, "HSE06-D3(BJ)": {"highest_filled": -9.09, "lowest_empty": -1.75}}}}, "precursor_on_the_clean_surfaces": {"Mo(110)": {"cell": "1.12 nm², 64 atoms before the gas, 3×3 k-points and 510 eV", "doubts": ["Some of these results are doubtful; see the notes after them."], "whole_molecule": {"held_by": "4 bonds between its Mo and the face's Mo, 7 bonds between its C and the face's Mo and 2 bonds between its H and the face's Mo", "shortest_distances_Å": {"its Mo to the face's Mo": 2.64, "its C to the face's Mo": 2.18, "its H to the face's Mo": 1.93}, "its_most_stretched_bond": "Mo–C, by 85%", "bader_charge_of_the_bound_molecule_e": -1.65, "binding_energy_eV": {"r²SCAN+rVV10": -3.6, "rev-vdW-DF2": -3.22, "optB88-vdW": -3.04, "spread": "0.56 eV (16%)"}, "vibrations": "calculated", "desorption": {"log10_prefactor_per_second_at_250_C": 18.3, "log10_rate_constant_per_second": {"r²SCAN+rVV10": [-25.8, -17.3, -11.6], "rev-vdW-DF2": [-21.2, -13.6, -8.5], "optB88-vdW": [-19.2, -12.0, -7.1], "spread": [6.6, 5.3, 4.5]}}}, "fastest_reaction_by_r²SCAN+rVV10_at_250_C": {"equation": "MoCp₂H₂ → MoH(C₅H₅)₂* + H*", "doubts": ["Some of these results are doubtful; see the notes after them."], "sort": "scission of its Mo–H bond", "lengths_at_its_top_Å": {"Mo–H, parting": 1.85}, "bader_charge_of_the_gas's_atoms_at_its_end_e": -1.76, "top_eV": {"r²SCAN+rVV10": -3.27, "rev-vdW-DF2": -2.91, "optB88-vdW": -2.75, "spread": "0.52 eV (16%)"}, "reaction_energy_eV": {"r²SCAN+rVV10": -4.38, "rev-vdW-DF2": -3.92, "optB88-vdW": -3.73, "spread": "0.65 eV (15%)"}, "vibrations": "calculated", "log10_prefactor_per_second_at_250_C": 12.9, "notes_on_the_results": {"doubts": ["Another proposed path, which might be lower, came to nothing in DFT.", "Its saddle is very loose, or another motion's."]}}, "log10_rate_of_the_fastest_reaction_per_site_per_second": {"r²SCAN+rVV10": [4.2, 4.2, 4.1], "rev-vdW-DF2": [4.2, 4.2, 4.1], "optB88-vdW": [4.2, 4.2, 4.1], "spread": [0.0, 0.0, 0.0]}, "other_reactions": [{"equation": "MoCp₂H₂ → C₁₀H₁₁Mo* + H*, by C–H scission", "r²SCAN+rVV10": {"reaction_energy_eV": -3.77}}], "notes_on_the_results": {"doubts": ["The bound molecule has a bond far longer than in the gas (Mo–C, by 85%), so it's only loosely called whole. Its binding, and the barriers that count from it, are those of a molecule that has already opened or partly come apart."]}}, "SiO₂": {"cell": "1.45 nm², 101 atoms before the gas, 1×1 k-points and 540 eV", "whole_molecule": {"held_by": "3 dihydrogen bonds between its H and the face's H", "shortest_distances_Å": {"its H to the face's H": 1.71}, "bader_charge_of_the_bound_molecule_e": 0.11, "binding_energy_eV": {"r²SCAN+rVV10": -1.25, "rev-vdW-DF2": -1.16, "optB88-vdW": -1.42, "HSE06-D3(BJ)": -1.36, "ωB97M-V": -1.31, "spread": "0.26 eV (21%)"}, "vibrations": "calculated", "desorption": {"log10_prefactor_per_second_at_250_C": 17.3, "log10_rate_constant_per_second": {"r²SCAN+rVV10": [3.9, 6.5, 8.2], "rev-vdW-DF2": [5.0, 7.4, 9.0], "optB88-vdW": [1.9, 4.9, 6.9], "HSE06-D3(BJ)": [2.5, 5.4, 7.3], "ωB97M-V": [3.2, 5.9, 7.7], "spread": [3.1, 2.5, 2.1]}}}, "fastest_reaction_by_r²SCAN+rVV10_at_250_C": {"equation": "O–H* + MoCp₂H₂ → O–MoH(C₅H₅)₂* + H₂", "doubts": ["Some of these results are doubtful; see the notes after them."], "sort": "exchange of its H with the face's O–H", "lengths_at_its_top_Å": {"O–H, parting": 2.14, "Mo–H, parting": 2.48, "H–H, forming": 0.76, "Mo–O, forming": 2.92}, "top_eV": {"r²SCAN+rVV10": 0.21, "rev-vdW-DF2": 0.21, "optB88-vdW": -0.17, "HSE06-D3(BJ)": 0.25, "ωB97M-V": 0.2, "spread": "0.42 eV (200%)"}, "reaction_energy_with_the_by_product_in_the_gas_eV": {"r²SCAN+rVV10": -0.87, "rev-vdW-DF2": -0.86, "optB88-vdW": -1.23, "HSE06-D3(BJ)": -0.81, "ωB97M-V": -0.92, "spread": "0.42 eV (48%)"}, "desorption_barrier_of_the_by_product_eV": {"r²SCAN+rVV10": 0.06, "rev-vdW-DF2": 0.06, "optB88-vdW": 0.08, "HSE06-D3(BJ)": 0.08, "ωB97M-V": 0.08, "spread": "0.02 eV"}, "vibrations": "calculated", "log10_prefactor_per_second_at_250_C": 13.0, "notes_on_the_results": {"doubts": ["Bonds changed as its surface was relaxed, so that may differ from its description."]}}, "log10_rate_of_the_fastest_reaction_per_site_per_second": {"r²SCAN+rVV10": [-3.8, -2.7, -2.3], "rev-vdW-DF2": [-3.3, -2.7, -2.3], "optB88-vdW": [-1.0, 0.9, 0.8], "HSE06-D3(BJ)": [-5.5, -3.2, -2.7], "ωB97M-V": [-4.3, -2.7, -2.3], "spread": [4.5, 4.1, 3.5]}, "other_reactions": [{"equation": "O–H* + MoCp₂H₂ → O–MoH₂(C₅H₅)* + CpH", "r²SCAN+rVV10": {"reaction_energy_with_the_by_product_in_the_gas_eV": 1.22}}]}}, "inhibitor_on_the_clean_surfaces": {"Mo(110)": {"cell": "1.12 nm², 64 atoms before the gas, 3×3 k-points and 540 eV", "whole_molecule": {"held_by": "2 bonds between its O and the face's Mo and 6 bonds between its C and the face's Mo", "shortest_distances_Å": {"its O to the face's Mo": 2.04, "its C to the face's Mo": 2.22}, "its_most_stretched_bond": "C–O, by 10%", "bader_charge_of_the_bound_molecule_e": -1.25, "binding_energy_eV": {"r²SCAN+rVV10": -2.92, "rev-vdW-DF2": -2.55, "optB88-vdW": -2.43, "spread": "0.49 eV (17%)"}, "vibrations": "calculated", "desorption": {"log10_prefactor_per_second_at_250_C": 20.3, "log10_rate_constant_per_second": {"r²SCAN+rVV10": [-14.8, -8.1, -3.6], "rev-vdW-DF2": [-10.4, -4.5, -0.5], "optB88-vdW": [-9.0, -3.3, 0.4], "spread": [5.8, 4.8, 4.0]}}}, "fastest_reaction_by_r²SCAN+rVV10_at_250_C": {"equation": "Hacac → C₅H₇O₂* + H*, by C–H scission", "doubts": ["Some of these results are doubtful; see the notes after them."], "sort": "scission of one of its C–H bonds", "lengths_at_its_top_Å": {"C–H, parting": 1.49}, "bader_charge_of_the_gas's_atoms_at_its_end_e": -1.76, "barrier_eV": {"r²SCAN+rVV10": 0.21, "rev-vdW-DF2": 0.19, "optB88-vdW": 0.23, "spread": "0.04 eV (19%)"}, "top_eV": {"r²SCAN+rVV10": -2.71, "rev-vdW-DF2": -2.35, "optB88-vdW": -2.2, "spread": "0.51 eV (19%)"}, "vibrations": "calculated", "log10_prefactor_per_second_at_250_C": 13.2, "notes_on_the_results": {"doubts": ["Its reaction energy is that of a lower form of the product, to which no way was calculated."]}}, "log10_rate_of_the_fastest_reaction_per_site_per_second": {"r²SCAN+rVV10": [5.4, 5.4, 5.3], "rev-vdW-DF2": [5.4, 5.4, 5.3], "optB88-vdW": [5.4, 5.4, 5.3], "spread": [0.0, 0.0, 0.0]}, "other_reactions": [{"equation": "Hacac → acac* + H*, by O–H scission"}]}, "SiO₂": {"cell": "1.45 nm², 101 atoms before the gas, 1×1 k-points and 540 eV", "whole_molecule": {"held_by": "1 hydrogen bond between its O and the face's H", "shortest_distances_Å": {"its O to the face's H": 1.67}, "bader_charge_of_the_bound_molecule_e": 0.05, "binding_energy_eV": {"r²SCAN+rVV10": -1.15, "rev-vdW-DF2": -1.07, "optB88-vdW": -1.32, "HSE06-D3(BJ)": -1.18, "ωB97M-V": -1.15, "spread": "0.25 eV (22%)"}, "vibrations": "calculated", "desorption": {"log10_prefactor_per_second_at_250_C": 18.1, "log10_rate_constant_per_second": {"r²SCAN+rVV10": [5.5, 7.9, 9.5], "rev-vdW-DF2": [6.5, 8.7, 10.2], "optB88-vdW": [3.5, 6.3, 8.2], "HSE06-D3(BJ)": [5.1, 7.6, 9.3], "ωB97M-V": [5.5, 7.9, 9.6], "spread": [3.0, 2.4, 2.0]}}}, "fastest_reaction_by_r²SCAN+rVV10_at_250_C": {"equation": "OH* + Hacac → acac* + H₂O", "doubts": ["Some of these results are doubtful; see the notes after them."], "sort": "condensation of its O–H with the face's O–H group", "lengths_at_its_top_Å": {"O–H, parting": 1.37, "Si–O, parting": 1.82, "H–O, forming": 1.07, "Si–O, forming": 1.77}, "barrier_eV": {"r²SCAN+rVV10": 1.35, "rev-vdW-DF2": 1.36, "optB88-vdW": 1.5, "HSE06-D3(BJ)": 1.45, "ωB97M-V": 1.43, "spread": "0.15 eV (11%)"}, "top_eV": {"r²SCAN+rVV10": 0.2, "rev-vdW-DF2": 0.3, "optB88-vdW": 0.18, "HSE06-D3(BJ)": 0.27, "ωB97M-V": 0.28, "spread": "0.12 eV (60%)"}, "desorption_barrier_of_the_by_product_eV": {"r²SCAN+rVV10": 0.53, "rev-vdW-DF2": 0.36, "optB88-vdW": 0.45, "ωB97M-V": 0.49}, "vibrations": "calculated", "log10_prefactor_per_second_at_250_C": 11.8, "notes_on_the_results": {"doubts": ["A stretch of its way has no located saddle, and a higher one may lie there."]}}, "log10_rate_of_the_fastest_reaction_per_site_per_second": {"r²SCAN+rVV10": [-4.3, -3.6, -3.2], "rev-vdW-DF2": [-5.4, -4.6, -4.0], "optB88-vdW": [-4.3, -3.5, -3.0], "HSE06-D3(BJ)": [-4.3, -4.2, -3.7], "ωB97M-V": [-4.2, -4.0, -3.8], "spread": [1.2, 1.1, 1.0]}, "other_reactions": [{"equation": "Hacac → acac* + H*, by O–H scission, opening one of the face's Si–O bonds", "notes_on_the_results": {"doubts": ["At 250 °C its product mostly falls back."]}}]}}, "inhibitor_layers": {"Mo(110)": {"form": "a layer of C₅H₇O₂ from Hacac, held by C–Mo and O–Mo bonds (Hacac → C₅H₇O₂* + ½ H₂)", "height_Å": 4.3, "bonds_to_the_face": {"C–Mo": {"for_each_molecule": 4.0, "mean_Å": 2.37}, "O–Mo": {"for_each_molecule": 4.6, "mean_Å": 2.19}}, "share_of_the_face_hidden_from_above": 0.97, "widest_opening_from_above_Å": 0.9, "widest_opening_with_one_missing_Å": 2.8, "energy_of_adding_the_first_eV": {"r²SCAN+rVV10": -3.29, "rev-vdW-DF2": -3.01, "optB88-vdW": -2.99, "spread": "0.30 eV (9%)"}, "loss_by_H₂": {"equation": "C₅H₇O₂* + H₂ → Hacac + H*", "doubts": ["Some of these results are doubtful; see the notes after them."], "reaction_energy_with_the_by_product_in_the_gas_eV": {"r²SCAN+rVV10": 1.3, "rev-vdW-DF2": 1.06, "optB88-vdW": 1.21, "spread": "0.24 eV (18%)"}, "vibrations": "calculated", "log10_rate_per_molecule_per_second": {"r²SCAN+rVV10": [-5.8, -3.1, -1.9], "rev-vdW-DF2": [-5.5, -3.8, -2.6], "optB88-vdW": [-6.2, -4.4, -3.1], "spread": [0.7, 1.3, 1.2]}, "notes_on_the_results": {"doubts": ["The layer is crowded, in that its weakest molecule gains 2.1 eV less than a lone one in r²SCAN+rVV10. Any one molecule's loss can relieve that, so a fast loss may only thin the layer."]}}}, "SiO₂": {"doubts": ["Some of these results are doubtful; see the notes after them."], "molecules_in_the_cell": 1, "molecules_per_nm2": 0.7, "height_Å": 4.3, "bonds_to_the_face": {"O–Si": {"for_each_molecule": 2.0, "mean_Å": 1.82}}, "hydrogen_bonds": {"the face's O–H to its O": {"for_each_molecule": 1.0, "mean_Å": 1.97}}, "share_of_the_face_hidden_from_above": 0.24, "widest_opening_from_above_Å": 8.0, "face's_protons_left_in_the_cell": {"O–H": 7}, "energy_of_adding_the_first_eV": {"r²SCAN+rVV10": -1.19, "rev-vdW-DF2": -1.0, "optB88-vdW": -1.19, "HSE06-D3(BJ)": -1.16, "ωB97M-V": -1.25, "spread": "0.25 eV (21%)"}, "notes_on_the_results": {"doubts": ["By r²SCAN+rVV10 this form wouldn't be taken up in 100 s at 100 Pa and then stay for a second, between 100 and 300 °C, so the layer may not form.", "The layer that we call full hides 24% of the face, not counting the face's own groups, and has an opening 8.0 Å wide. One more molecule can be added, and only our criterion on its energy stops the layer there."]}}}, "precursor_on_a_full_layer": {"Mo(110)": {"cell": "1.54 nm², with 158 atoms in the slab and its layer, 2×2 k-points and a cutoff of 540 eV", "whole_molecule": {"held_by": "no bond or hydrogen bond, going by distances", "shortest_distances_Å": {"its H to an inhibitor's H": 2.19}, "height_of_its_Mo_above_the_undisturbed_layer's_highest_heavy_atom_Å": 3.0, "bader_charge_of_the_bound_molecule_e": 0.0, "binding_energy_eV": {"r²SCAN+rVV10": -0.61, "rev-vdW-DF2": -0.53, "optB88-vdW": -0.73, "spread": "0.20 eV (33%)"}, "vibrations": "estimated", "desorption": {"log10_prefactor_per_second_at_250_C": 17.0, "log10_rate_constant_per_second": {"r²SCAN+rVV10": [11.1, 12.3, 13.0], "rev-vdW-DF2": [12.1, "at once", "at once"], "optB88-vdW": [9.6, 11.1, 12.0], "spread": [2.5, null, null]}}}, "fastest_reaction_by_r²SCAN+rVV10_at_250_C": {"equation": "MoCp₂H₂ → C₁₀H₁₁Mo* + H*, by C–H scission", "doubts": ["Its way in between the inhibitors wasn't followed all the way from the gas, and may have a higher point.", "Some of these results are doubtful; see the notes after them."], "sort": "scission of one of its C–H bonds", "lengths_at_its_top_Å": {"C–H, parting": 1.54}, "barrier_eV": {"r²SCAN+rVV10": 3.84, "rev-vdW-DF2": 3.84, "optB88-vdW": 3.9, "spread": "0.06 eV (2%)"}, "reaction_energy_eV": {"r²SCAN+rVV10": 1.36, "rev-vdW-DF2": 1.42, "optB88-vdW": 1.22, "spread": "0.20 eV (15%)"}, "vibrations": "estimated", "log10_prefactor_per_second_at_250_C": 11.3, "notes_on_the_results": {"doubts": ["Its product has a MoC₁₀H₁₁ with no bond to the face or the layer. Whether that would stay wasn't calculated."]}}, "log10_rate_of_the_fastest_reaction_per_site_per_second": {"r²SCAN+rVV10": [-38.6, -31.6, -26.8], "rev-vdW-DF2": [-39.6, -32.4, -27.4], "optB88-vdW": [-37.8, -31.0, -26.3], "spread": [1.8, 1.4, 1.1]}}, "SiO₂": "It wasn't calculated, since this layer isn't shown to stay at any of these temperatures, by any of the methods."}, "precursor_on_a_layer_with_one_molecule_missing": {"Mo(110)": {"cell": "1.54 nm², with 144 atoms in the slab and its layer, 2×2 k-points and a cutoff of 540 eV", "not_searched": ["The products of scission of its Mo–H bond didn't keep their bonds as DFT relaxed them."], "whole_molecule": {"held_by": "no bond or hydrogen bond, going by distances", "shortest_distances_Å": {"its H to an inhibitor's O": 2.37}, "height_of_its_Mo_above_the_undisturbed_layer's_highest_heavy_atom_Å": 2.7, "bader_charge_of_the_bound_molecule_e": -0.02, "binding_energy_eV": {"r²SCAN+rVV10": -0.83, "rev-vdW-DF2": -0.69, "optB88-vdW": -0.93, "spread": "0.24 eV (29%)"}, "vibrations": "estimated", "desorption": {"log10_prefactor_per_second_at_250_C": 17.0, "log10_rate_constant_per_second": {"r²SCAN+rVV10": [8.5, 10.2, 11.2], "rev-vdW-DF2": [10.1, 11.5, 12.3], "optB88-vdW": [7.3, 9.2, 10.4], "spread": [2.8, 2.3, 1.9]}}}, "fastest_reaction_by_r²SCAN+rVV10_at_250_C": {"equation": "MoCp₂H₂ → C₁₀H₁₁Mo* + H*, by C–H scission", "doubts": ["Some of these results are doubtful; see the notes after them."], "sort": "scission of one of its C–H bonds", "lengths_at_its_top_Å": {"C–H, parting": 1.35}, "barrier_eV": {"r²SCAN+rVV10": 1.9, "rev-vdW-DF2": 2.07, "optB88-vdW": 2.25, "spread": "0.35 eV (18%)"}, "reaction_energy_eV": {"r²SCAN+rVV10": 0.68, "rev-vdW-DF2": 1.02, "optB88-vdW": 0.93, "spread": "0.34 eV (50%)"}, "vibrations": "estimated", "log10_prefactor_per_second_at_250_C": 10.9, "notes_on_the_results": {"doubts": ["By r²SCAN+rVV10 at 250 °C its H could return within a second, so its rate holds only if that H is carried off."]}}, "log10_rate_of_the_fastest_reaction_per_site_per_second": {"r²SCAN+rVV10": [-13.4, -11.2, -9.8], "rev-vdW-DF2": [-17.0, -14.2, -12.2], "optB88-vdW": [-16.3, -13.6, -11.8], "spread": [3.6, 3.0, 2.4]}}, "SiO₂": "It wasn't calculated, since this layer isn't shown to stay at any of these temperatures, by any of the methods."}, "comparison": {"about": "These are calculated steps on ideal slabs, and no forecast of whether or where a film grows, even where the methods agree. A rule that we built on such steps called 22 of 50 published cases of selective deposition rightly (44%), where always saying “no selectivity” gets 25. What follows comes from the same states as the rates above. The precursor's uptake is how often an empty site gains it for at least a second. Where the bound molecule stays that long, every collision is assumed to count, less any that a calculated saddle before that state turns back. Otherwise it's the collisions times the chance of its likeliest reaction that leaves its central atom there. It has a range where a product can fall back or carry that atom off, or where the whole molecule, if it ignored its neighbours, would fill most sites but leaves within a second, as the further step that uses that state up takes a second or no time. Where r²SCAN+rVV10 has a by-product leave within that second, its calculated exit is the further step, and gives no range. By our own criterion the inhibitor stays where a lone molecule takes the layer's form within 100 s at 100 Pa, and then can't return to the gas within a second. A form that loses an H to a metal, or an acidic one to a bare metallic nitride's N or a metal's adsorbed O (whose hop to the metal is assumed), stays instead unless it's over 0.2 eV uphill in free energy, with that H adsorbed or gone as H₂ at 0.1 Pa, and always where we lack the H's energy. The layer is then taken to be complete, unless heat removes one of its molecules, or takes one over the top of a scission on a metal (other than a β hydrogen's), within a second, which may only thin it, and the precursor then has no rate. Nor has it where a form that wouldn't last crosses such a top, or loses one of two fragments other than H, sooner than it returns to the gas. Otherwise, where no form stays the surface is taken to be clean, though a few molecules may still break there, and where only another form does, whose layer wasn't calculated, the precursor has no rate. A layer is full by our own cut-off on what a further molecule gains, and a missing molecule's site is as it was before the inhibitor came. Further bonds, cross-links and reactions of a molecule's leftover ligands are left out, and only a few sorts of loss were searched. A form that has given off a by-product is assumed not to return, though on a hydroxylated oxide it might, by taking a neighbouring OH's proton.", "the_inhibitor's_fate": {"Mo(110)": {"note": "These leave out its decomposition, which has no calculated rate.", "r²SCAN+rVV10": ["stays unless it decomposes", "stays unless it decomposes", "stays unless it decomposes"], "rev-vdW-DF2": ["stays unless it decomposes", "stays unless it decomposes", "stays unless it decomposes"], "optB88-vdW": ["stays unless it decomposes", "stays unless it decomposes", "stays unless it decomposes"]}, "SiO₂": {"r²SCAN+rVV10": ["reacts too slowly to stay", "doesn't stay", "doesn't stay"], "rev-vdW-DF2": ["reacts too slowly to stay", "doesn't stay", "doesn't stay"], "optB88-vdW": ["reacts too slowly to stay", "doesn't stay", "doesn't stay"], "HSE06-D3(BJ)": ["reacts too slowly to stay", "doesn't stay", "doesn't stay"], "ωB97M-V": ["reacts too slowly to stay", "reacts too slowly to stay", "doesn't stay"]}}, "log10_of_the_precursor's_uptake_on_Mo(110)_over_that_on_SiO₂": {"without the inhibitor": {"r²SCAN+rVV10": ["0.0 to 7.5", 6.9, 6.5], "rev-vdW-DF2": ["4.5 to 7.5", 6.9, 6.5], "optB88-vdW": ["0.0 to 2.9", 3.2, 3.4], "spread": [4.6, 3.7, 3.1]}}, "at_250_C": {"the inhibitor": "By r²SCAN+rVV10, on Mo(110) the inhibitor stays unless it decomposes, and on SiO₂ it doesn't stay. On Mo(110) the layer's form comes from scission of its O–H bond, but a lone molecule mostly reacts by scission of one of its C–H bonds, from which no way to that form was calculated. On Mo(110) no rate is given for the layer's loss by heat. On SiO₂ the inhibitor would react in about 10^3.6 s, so a longer dose or a slightly lower barrier would leave some of it. The film's own surface is like Mo(110), so in this model further doses of the inhibitor would fare on the film as they do there.", "without the inhibitor": "By r²SCAN+rVV10, on Mo(110) the precursor binds by 3.6 eV and stays, and is assumed to be taken up at every collision, which is an upper limit, as any barrier on its way in is left out. On Mo(110) its bound state already has a bond far longer than in the gas, and so is partly reacted. On SiO₂ the precursor is taken up by reacting (O–H* + MoCp₂H₂ → O–MoH(C₅H₅)₂* + H₂), at about 10^-3 s⁻¹. Its calculated uptake is at least tenfold faster on Mo(110) by all 3 methods. It's over 1 s⁻¹ on both by optB88-vdW."}}, "run_times": {"about": "Measured hours of all the calculations that this pair draws on, most of which other records share. A card is a GPU.", "programs": ["dft", "dft", "PET-MAD-S 1.6.0", "simple-dftd3 1.7"], "r²SCAN+rVV10": {"core_hours": 1573.46}, "rev-vdW-DF2": {"core_hours": 187.6}, "optB88-vdW": {"core_hours": 179.56}, "HSE06-D3(BJ)": {"core_hours": 2.05, "card_hours": 0.12}, "ωB97M-V": {"core_hours": 3.32, "card_hours": 0.28}, "searches, and other runs": {"core_hours": 580.84, "card_hours": 0.32}}}